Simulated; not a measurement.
{"property": "adsorption energy", "adsorbate": "TiCl4", "adsorbate_name": "titanium tetrachloride", "adsorbate_formula": "Cl4Ti", "surface": "bare bixbyite Y₂O₃(111)", "series": ["Adsorption of compounds of Ti on bare bixbyite Y₂O₃(111), changing the ligands", "Adsorption of the compounds MCl4 on bare bixbyite Y₂O₃(111), changing the central atom M", "Adsorption of TiCl4 on bare oxides, changing the oxide", "Adsorption of TiCl4 on bixbyite Y₂O₃(111), changing how the surface is ended"], "definition": "The energy of the slab with one adsorbate, less those of the relaxed clean slab and the free adsorbate, so that a negative one means binding. It has no zero-point, thermal or spin–orbit term.", "method": "Plane-wave PAW DFT, with a dipole correction and Gaussian smearing of 0.01 eV, extrapolated to none. r²SCAN+rVV10 relaxed the slabs at a cutoff of 570 eV with the Γ point. rev-vdW-DF2, RPBE-D3, HSE06-D3 and ωB97M-V are self-consistent single points on those structures, at 510 eV (570 for ωB97M-V). D3 is the dftd3 library's, with zero damping for RPBE and Becke–Johnson damping for HSE06. The free adsorbate is in a box, at Γ. The DFT code's cutoffs are the middle of a smooth edge, and its single points have its search for lower electronic states. The slab's runs have no spin, and that with the adsorbate was tested for a magnetic state.", "slab": "The slab was cut from the bulk crystal, with 3 trilayers, of which the lowest is held. Its back is bare and relaxed. Its cell has 72 O and 48 Y, and one adsorbate on one side, which is 0.52 per nm².", "search": "The learned potential PET-MAD with D3 and another learned potential proposed poses from 208 starts and 48 further moves. DFT took a few steps in 12 trials, and went on to relax 2. The search was for the whole molecule, and didn't look for its reactions, whose products may lie much lower. Starts were put in contact, so a barrier may lie between the gas and a structure here.", "known_errors": "Against 25 measured energies of small molecules on bare MgO, TiO₂ and ZnO, r²SCAN+rVV10 passed our check. It missed them by 0.12 eV on average (20% of their mean), always binding too strongly, and changes between like cases by 0.08 eV (23%). The other methods' errors in the energies were 9% in rev-vdW-DF2, 17% in RPBE-D3, 24% in HSE06-D3 and 19% in ωB97M-V. None of those adsorbates had Cl or Ti, so this case counts as unchecked. In 76 adsorptions of molecules on silicon and, less often, its oxide and nitride, mostly weak ones, the mean differences from our values corrected to CCSD(T) were 8% (0.05 eV) for r²SCAN+rVV10, 10% for rev-vdW-DF2, 12% for ωB97M-V, 15% for RPBE-D3 and 17% for HSE06-D3. In 70 random cases, two searches that were at least as thorough as this one differed by over 0.05 eV in five (by up to 1.2 eV, or about 50%), and in a sixth only one of them found a minimum with the molecule whole. So a lower structure is missed in a few per cent or more. In 25 cases, 1.3 to 2 times the area moved the energy by 0.02 eV on average (1%), and 0.19 at most. In 27 cases on nine crystalline faces, a slab half as thick again moved it by 0.01 eV on average (1%) and 0.08 at most, but on rutile TiO₂(110) the thickness moved it by up to 0.3 eV (12%).", "adsorption_energy_eV": {"r²SCAN+rVV10": -3.7, "rev-vdW-DF2": -3.26, "RPBE-D3": -3.16, "HSE06-D3": -4.02, "ωB97M-V": -3.87}, "agreement": "The 5 functionals agree on the sign. They span 0.86 eV, or 23% of r²SCAN+rVV10's value.", "lower_product_from_another_start": {"about": "So in r²SCAN+rVV10 the whole adsorbate is at best metastable. The barrier to this wasn't calculated and may be high, and other products may lie lower.", "binding": "It is split into Cl3Ti (bonded to the surface's O) and Cl (bonded to the surface's Y). Within the adsorbate 1 Ti–Cl bond opened.", "energy_from_the_same_zero_eV": {"r²SCAN+rVV10": -3.84, "rev-vdW-DF2": -3.41, "RPBE-D3": -3.35, "HSE06-D3": -4.18, "ωB97M-V": -4.09}}, "log10_of_the_desorption_rate_per_s": {"about": "Only an estimate, which takes the binding energy for the barrier. Its prefactor of 1e16 per second is assumed, and could be off by two or three powers of ten. Each 0.1 eV of error in the energy is about another, and r²SCAN+rVV10 mostly binds too strongly, so the true rate is probably higher, and may lie outside the range. A reaction may come first.", "150 °C": {"r²SCAN+rVV10": -28, "range_over_the_functionals": [-32, -22]}, "300 °C": {"r²SCAN+rVV10": -17, "range_over_the_functionals": [-19, -12]}}, "in_r²SCAN+rVV10": {"geometry": {"about": "A bond here is a distance within 0.4 Å of the sum of two covalent radii, or 0.3 Å with H.", "binding": "Its Ti is bonded to 1 O of the surface; 2 of its Cl are each bonded to 1 Y of the surface; 1 of its Cl is bonded to 2 Y of the surface.", "bonds_to_the_surface": {"adsorbate Ti (which had bonds to 4 Cl) to surface O (which had bonds to 3 Y)": {"ang": [1.73], "bond_index_ICOBI": [1.41]}, "adsorbate Cl (which had bonds to 1 Ti) to surface Y (which had bonds to 5 O)": {"ang": [2.85, 2.97, 3.05, 3.21], "bond_index_ICOBI": [0.31, 0.23, 0.2, 0.16]}}, "height_of_its_lowest_Cl_over_the_outermost_O_ang": 1.14, "its_most_changed_bonds_free_and_adsorbed_ang": {"Ti–Cl": [[2.172, 2.449], [2.172, 2.434], [2.172, 2.384], [2.172, 2.192]]}, "largest_move_in_the_slab_but_for_H_ang": {"O": 0.56}, "shortest_distance_to_its_periodic_images_ang": 10.86}, "parts_of_the_energy_eV": {"straining_the_slab": 1.96, "straining_the_adsorbate": 2.88, "joining_the_two_in_those_shapes": -8.54}, "rVV10's_term_within_the_whole_eV": -0.48, "bader_charges_e": {"net_on_the_adsorbate's_atoms": -0.54, "at_its_closest_bonds_before_and_after": {"adsorbate Ti (which had bonds to 4 Cl)": [2.03, 2.1], "surface O (which had bonds to 3 Y)": [-1.46, -1.17], "adsorbate Cl (which had bonds to 1 Ti)": [-0.51, -0.68], "surface Y (which had bonds to 5 O)": [2.19, 2.19]}}, "dipole_of_the_free_adsorbate_debye": 0.0, "shift_of_the_vacuum_level_on_adsorption_eV": 0.54, "vibrations": {"about": "Harmonic and unscaled. The slab is fixed but for atoms bonded to the adsorbate (unless 6.5 or more times as heavy as their partner), so some modes are partly the slab's. The zero-point change is with all of it fixed. The adsorbed list has only modes with over 12% of their kinetic energy on the adsorbate, so it may lack the Ti–O stretching against the surface, in which mostly the slab's lighter atom moves. Modes against the surface are rough, and those under 100 cm⁻¹ aren't listed.", "free_per_cm": [505, 502, 502, 384, 133, 133, 133, 113, 113], "adsorbed_per_cm": [808, 479, 370, 337, 314, 291, 263, 226, 222, 201, 196, 195, 191, 180, 176, 157, 147, 127, 123, 107], "change_of_zero_point_energy_on_adsorption_eV": 0.02}, "structure": {"about": "In Å, from the slab's nearest atom, with z along the outward normal.", "cell_ang": [[14.966, 0.0, 0.0], [-7.483, 12.961, 0.0], [0.0, 0.0, 29.0]], "adsorbate": ["Ti -0.87 -0.03 1.49", "Cl -1.38 2.34 1.25", "Cl 0.45 0.22 3.23", "Cl -0.99 -2.41 1.57", "Cl -3.27 -0.18 1.05"], "nearest_atoms_of_the_slab": ["O 0.00 0.00 0.00", "Y -0.03 -2.24 -1.11", "Y -1.83 1.01 -1.36", "O -2.07 -1.24 -1.59", "Y -4.11 -2.26 -1.25", "O -0.20 2.41 -1.85", "Y 0.21 4.49 -0.89", "O -3.59 2.17 -1.58", "O -5.82 -0.75 -1.47", "O 1.87 3.29 -0.10", "O 1.93 -3.10 -0.59", "Y -5.73 1.46 -1.32", "O -0.44 -4.24 -1.73"]}}, "orbital_levels_from_the_vacuum_eV": {"about": "A thin slab's edges differ from a thick crystal's, and may be those of either face. An empty level within 1.2 eV of the vacuum is left out.", "r²SCAN+rVV10": {"clean_slab_over_the_whole_zone": {"highest_filled": -5.7, "lowest_empty": -2.19}, "free_adsorbate": {"highest_filled": -8.6, "lowest_empty": -4.53}, "with_the_adsorbate_on_the_mesh": {"highest_filled": -6.24, "lowest_empty": -4.7, "shares_of_those_on_the_adsorbate": [0.0, 0.98]}}, "HSE06": {"clean_slab_over_the_whole_zone": {"highest_filled": -6.37, "lowest_empty": -1.99}, "free_adsorbate": {"highest_filled": -9.23, "lowest_empty": -4.11}, "with_the_adsorbate_on_the_mesh": {"highest_filled": -6.91, "lowest_empty": -4.21, "shares_of_those_on_the_adsorbate": [0.0, 0.97]}}}, "runs_below": "They are those on the slab with its adsorbate, and any that ran out of memory. The references' had like inputs, and are left out with their warnings. The first steps were stopped after six on purpose, which the DFT code can call a failure.", "run_times": ["relaxations with a learned potential, and not DFT (125 atoms): 34 s on one shared H100.", "search for poses with the learned potential PET-MAD-S 1.6.0 and D3 (125 atoms): 984 s on 16 vCPUs (AMD EPYC).", "r²SCAN+rVV10 first steps from several poses in the DFT code, 4 runs (125 atoms): 245 to 490 s each on 8 vCPUs (AMD EPYC).", "r²SCAN+rVV10 relaxation, 2 runs (125 atoms): 160 to 161 s each on 8 vCPUs (AMD EPYC).", "r²SCAN+rVV10 forces at displaced structures, for vibrations, in the DFT code (125 atoms): 3,104 s on 8 vCPUs (AMD EPYC).", "r²SCAN+rVV10 single point, 2 runs (125 atoms): 173 to 349 s each on 16 vCPUs (AMD EPYC).", "rev-vdW-DF2 and RPBE single points, 2 runs (125 atoms): 75 to 83 s each on 8 vCPUs (AMD EPYC).", "HSE06 single point, 2 runs (125 atoms): 17 to 23 s each on one H200.", "ωB97M-V single point, 2 runs (125 atoms): 44 to 47 s each on one H200."]}